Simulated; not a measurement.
{"formula": "Li2CePN", "space_group": "I4/mcm", "property": "Bader charges", "method": {"name": "r²SCAN, with Bader's analysis of the density", "program": "our DFT code", "known_error": "In our tests on over 100 crystals, our DFT code's and VASP's mean charges of an element differed by 0.01 e in the median, and by about 0.3 e at most, in perchlorates, where our DFT code's match a calculation with all the electrons."}, "notes": ["A Bader charge is not an oxidation state: in a salt it's usually smaller, and in an alloy it also counts how the atoms share the space.", "Our own script averages the atoms' charges, and gives any maximum of the density on a bond between two like atoms of a non-metal or metalloid to those atoms."], "values": {"mean_charges_e": {"Li": 0.87, "Ce": 1.81, "P": -1.84, "N": -1.71}, "mean_basin_volumes_Å3": {"Li": 3.5, "Ce": 18.6, "P": 33.5, "N": 18.8}}, "structure": {"cell": {"a": 5.923, "c": 8.881}, "sites": [["Li", "8h", 0.1667, 0.6667, 0], ["Ce", "4a", 0, 0, 0.25], ["P", "4b", 0, 0.5, 0.25], ["N", "4c", 0, 0, 0]], "relaxed_in": "r²SCAN", "starting_structure": "a calculated one from the Alexandria database"}, "ground_state": {"method": "r²SCAN", "program": "our DFT code", "energy_above_hull_meV_per_atom": 51, "magnetic_order": "none"}, "notes_on_the_results": {"notes": ["The remaining notes are on the crystal's structure and ground state.", "At its size, the gap in r²SCAN is typically 20 to 40% too narrow, by our tests, and can be under half the real one."]}, "run_times": {"this_property": ["Our DFT code, r²SCAN single point with Bader charges (10 atoms, 245 k-points): 21 s on 4 vCPUs (Intel Xeon)."]}}